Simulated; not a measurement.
{"formula": "Rb2ThUS6", "space_group": "P2_1/c", "property": "electric field gradients and quadrupole couplings", "method": {"name": "r²SCAN+rVV10", "program": "dft", "known_error": "In our tests on 74 crystals, 83 quadrupole couplings of various elements lay typically 10% from the measured ones, and within 25% four times in five, though small ones can be far off."}, "notes": ["The gradients are for atoms at rest. Vzz is the tensor's principal value of largest size. A coupling is the size of eQVzz/h, for the isotope's tabulated quadrupole moment Q (Stone, IAEA, INDC(NDS)-0833, 2021). A site's number counts its element's sites in the structure's order. The gradients are calculated with harder PAW data than usual, which can change the gradients at elements other than U by about a tenth.", "Spin–orbit coupling is left out, which can move the gradients at and beside Th and U. In our tests it moved some heavy elements' by next to nothing, and Bi's in Bi₂Se₃ by over half.", "The remaining notes are on the crystal's structure and ground state.", "With spin–orbit coupling a gap in r²SCAN+rVV10 is usually too narrow, so it needn't be nearer the real one than the gap without."], "caution": "Some of these results are doubtful; see the notes after them.", "values": {"sites": {"Rb": {"Vzz_1e21_V_per_m2": 0.99, "asymmetry": 0.98, "isotope": "87Rb", "quadrupole_coupling_size_MHz": 3.19, "highest_NQR_line_MHz": 1.83}, "Th": {"Vzz_1e21_V_per_m2": 1.15, "asymmetry": 0.72, "isotope": "229Th", "quadrupole_coupling_size_MHz": 86.6, "highest_NQR_line_MHz": 24.0}, "U": {"Vzz_1e21_V_per_m2": 1.09, "asymmetry": 0.73, "Vzz_axis": "at 48° to its shortest bond (to S)"}, "S1": {"Vzz_1e21_V_per_m2": -0.48, "asymmetry": 0.18, "isotope": "33S", "quadrupole_coupling_size_MHz": 0.809, "highest_NQR_line_MHz": 0.407}, "S2": {"Vzz_1e21_V_per_m2": -0.49, "asymmetry": 0.16, "isotope": "33S", "quadrupole_coupling_size_MHz": 0.816, "highest_NQR_line_MHz": 0.41}, "S3": {"Vzz_1e21_V_per_m2": -0.5, "asymmetry": 0.12, "isotope": "33S", "quadrupole_coupling_size_MHz": 0.836, "highest_NQR_line_MHz": 0.419}}}, "structure": {"cell": {"a": 7.437, "b": 7.409, "c": 12.866, "beta": 125.27}, "sites": [["Rb", "4e", 0.2519, 0.013, 0.7501], ["Th", "2a", 0, 0, 0], ["U", "2d", 0.5, 0, 0.5], ["S", "4e", 0.22, 0.0018, 0.2598], ["S", "4e", 0.2592, 0.719, 0.0205], ["S", "4e", 0.3016, 0.2623, 0.52]], "relaxed_in": "r²SCAN+rVV10", "starting_structure": "a calculated one from the Alexandria database"}, "ground_state": {"method": "r²SCAN+rVV10", "program": "dft", "energy_above_hull_meV_per_atom": 70, "magnetic_order": "none"}, "notes_on_the_results": {"notes": ["Where the asymmetry is near 1, Vzz's sign and axis say little.", "The remaining notes are on the crystal's structure and ground state.", "At its size, the gap in r²SCAN+rVV10 is typically 20 to 40% too narrow, by our tests, and can be under half the real one."]}, "run_times": {"this_property": ["r²SCAN+rVV10 single point with electric field gradients (20 atoms, 72 k-points, 800 eV cutoff): 89 s on 16 vCPUs (Intel Xeon)."]}}